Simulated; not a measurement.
{"formula": "CaLa3Ru", "space_group": "Pm-3m", "property": "optical response and colour of a metal", "method": {"name": "r²SCAN", "program": "dft", "known_error": "In our tests on 21 metals, its reflectance near 633 nm missed the measured one by 4 percentage points in the median, but by 19 to 28 in copper, TiN and AuAl₂, and in an earlier test by 38 in VN."}, "notes": ["The spectrum is that of independent particles, without local fields or spin–orbit coupling. The free electrons' damping isn't calculated, but taken as 0.1 eV. The transitions between bands are smeared by 0.1 eV, and their lifetimes, which would smooth peaks and dips, are left out.", "A reflectance is a flat surface's at normal incidence, and the colour is that of its mirror reflection in daylight. They and ε are means over polarisations. The film is free-standing and has that mean ε, and the sunlight is AM1.5G. The sphere is far smaller than the wavelength, and a value for a range is a mean over photon energy. The dip is the lowest clear local minimum from 390 to 750 nm, and its place is only rough.", "r²SCAN misplaces the f levels of La, so the transitions from or to them are unreliable.", "The lowest plasmon is taken as the first energy at which ε₁ rises through zero with an ε₂ under 2, or under 5 if that zero is sharp. The strongest peak of energy loss can lie far higher. Over 8 eV ε₁ often grazes zero, so the plasmon can be many eV wide, and another zero could have counted. Its energy hasn't been tested against measurement."], "structure": {"cell": {"a": 5.656}, "sites": [["Ca", "1a", 0, 0, 0], ["La", "3c", 0, 0.5, 0.5], ["Ru", "1b", 0.5, 0.5, 0.5]], "relaxed_in": "r²SCAN", "starting_structure": "a calculated one from the Open Quantum Materials Database"}, "values": {"unscreened_plasma_energy_of_free_electrons_eV": 2.95, "lowest_plasmon_eV": 9.92, "interband_onset_eV": null, "reflectance_percent": {"450 nm": 47, "550 nm": 51, "633 nm": 48, "650 nm": 49}, "permittivity_at_633_nm": {"ε1": -0.73, "ε2": 13}, "dip_in_reflectance": {"wavelength_nm": 460, "reflectance_percent": 47}, "interband_ε2": {"0.5 eV": 78, "0.75 eV": 46, "1 eV": 28, "1.25 eV": 32, "1.5 eV": 19, "2 eV": 14, "3 eV": 13, "5 eV": 3.9}, "plasmonic_quality_−ε1/ε2_at_633_nm": 0.05, "colour_CIELAB": {"L*": 77, "a*": -3, "b*": 2, "C*": 4}, "sunlight_absorbed_by_an_opaque_piece_percent": 41, "daylight_through_a_10_nm_film_percent": 30, "absorption_of_a_small_sphere_in_water_um2_per_um3": {"400 to 700 nm": 20, "700 to 1350 nm": 6.5}, "mean_interband_ε2_from_800_to_2500_nm": 37}, "ground_state": {"method": "r²SCAN", "program": "dft", "energy_above_hull_meV_per_atom": 37, "magnetic_order": "none"}, "notes_on_the_results": {"notes": ["With the transitions between bands, the lowest plasmon lies at 9.92 eV, where the mean ε₁ rises through zero and ε₂, with the free electrons' part, is 0.40.", "Up to 8 eV, the mean ε₂ of the transitions between bands has a local peak of 3.9 at 6.0 eV. It is already over 1 at 0.3 eV, the lowest energy that is looked at, so no onset is given. A clear window, in which it stays under 1 just above the plasmon, is looked for only where the plasmon lies under 5 eV.", "The absorption of a small sphere of it in water has no strong, clear peak between 0.5 and 5 eV, but rises to 132 μm² per μm³ by 5 eV. The sphere's plasmon needs ε₁ near −3.5 and a small ε₂."]}, "run_times": {"this_property": ["r²SCAN single point with independent-particle optics (5 atoms, 500 k-points, 125 bands, k·p interpolation between the k-points): 47 s on 4 vCPUs (AMD EPYC)."]}}